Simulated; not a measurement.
{"formula": "Bi2MnCl8", "space_group": "C2/m", "property": "effective masses", "method": {"name": "r²SCAN+U+rVV10 without spin–orbit coupling or phonons, as the bare bands' conductivity masses, averaged over each edge's carriers at 300 K", "program": "The DFT code and BoltzTraP2 26.3.1"}, "notes": ["A carrier's mass is the harmonic mean over directions.", "The distance to the next band is the least at one k-point, among the states within 0.1 eV of the edge.", "A density-of-states mass is that of one band with both spins which would hold as many carriers.", "Spin–orbit coupling on its heavy atoms can change the masses markedly.", "The moments are held in their order, which a real crystal may have lost at 300 K. Another order, even of nearly the same energy, can halve or double a heavy mass.", "These masses can depend strongly on the U, and with the same U two codes differed by a quarter in one of our tests. Real carriers in such a crystal may hop as small polarons, which are left out.", "Coordinates of k are in the reciprocal axes of the conventional cell.", "The remaining notes are on the crystal's structure and ground state.", "In our tests on five chlorides and bromides, the gap in r²SCAN with a U was up to 1.5 eV too narrow.", "With spin–orbit coupling a gap in r²SCAN+U+rVV10 is usually too narrow, so it needn't be nearer the real one than the gap without.", "r²SCAN+U+rVV10 can choose the wrong magnetic order, or give one to a crystal that really has none."], "caution": "Some of these results are doubtful; see the notes after them.", "structure": {"cell": {"a": 19.57, "b": 3.89, "c": 7.309, "beta": 94.72}, "sites": [["Bi", "4i", 0.3447, 0, 0.6703], ["Mn", "2a", 0, 0, 0], ["Cl", "4i", 0.1029, 0, 0.5301], ["Cl", "4i", 0.129, 0, 0.0319], ["Cl", "4i", 0.2642, 0, 0.3157], ["Cl", "4i", 0.5087, 0, 0.2296]], "relaxed_in": "r²SCAN+U+rVV10 (U = 1.7 eV on Mn)", "starting_structure": "a calculated one from the Alexandria database"}, "values": {"electron_mass_mₑ": 0.91, "electron_masses_by_direction_mₑ": {"along b": 0.42, "at 28° from [101]": 1.2, "at 21° from [10−1]": 9.1}, "electron_mass_within_layers_mₑ": 0.63, "electron_density_of_states_mass_mₑ": 1.5, "effective_density_of_conduction_states_at_300_K_per_cm3": 4.4e+19, "conduction_bottom_at": "zone-boundary point k = (1, 0, −0.5)", "distance_to_the_next_conduction_band_of_its_spin_eV": 0.47, "distance_to_the_conduction_bottom_of_the_other_spin_eV": 0.03, "hole_mass_mₑ": 8.9, "hole_masses_by_direction_mₑ": {"along b": 6.7, "at 26° from [101]": 7.5, "at 24° from [10−1]": 18}, "hole_mass_within_layers_mₑ": 7.1, "hole_density_of_states_mass_mₑ": 6.0, "effective_density_of_valence_states_at_300_K_per_cm3": 3.6e+20, "valence_top_at": "near k = (1, 0.42, 0)", "distance_to_the_next_valence_band_of_its_spin_eV": 0.0, "distance_to_the_valence_top_of_the_other_spin_eV": 0.78}, "ground_state": {"method": "r²SCAN+U+rVV10", "program": "dft", "energy_above_hull_meV_per_atom": 15, "magnetic_order": "ferromagnetic", "kind_of_order_is_decided_in_this_method": false}, "notes_on_the_results": {"notes": ["The remaining notes are on the crystal's structure and ground state.", "The crystal's relaxation moved far from the starting structure.", "The magnetic order is undecided, since the lowest states are too close to rank with confidence."], "on_the_method": {"known_error": "We have no test on magnets or on bands as narrow as its holes', whose masses depend strongly on the functional and the U, and whose real carriers often hop as small polarons."}}, "run_times": {"this_property": ["r²SCAN+U+rVV10 single point with band energies, 6 runs (11 atoms, 144 k-points, spin-polarised): from 17 s (bands at 2 k-points) to 51 s (bands at 320 k-points) on 16 vCPUs (Intel Xeon), summing to 3.0 min.", "BoltzTraP2, band interpolation and Boltzmann transport (11 atoms, 4 bands, 565 irreducible k-points): 7 s on 4 vCPUs (AMD EPYC).", "Together these used 49 vCPU-minutes."]}}